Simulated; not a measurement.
{"formula": "Ta4W3Mn", "space_group": "P4/mmm", "property": "optical response and colour of a metal", "method": {"name": "r²SCAN", "program": "dft", "known_error": "In our tests on 21 metals, its reflectance near 633 nm missed the measured one by 4 percentage points in the median, but by 19 to 28 in copper, TiN and AuAl₂, and in an earlier test by 38 in VN."}, "notes": ["The spectrum is that of independent particles, without local fields or spin–orbit coupling. The free electrons' damping isn't calculated, but taken as 0.1 eV. The transitions between bands are smeared by 0.1 eV, and their lifetimes, which would smooth peaks and dips, are left out.", "A reflectance is a flat surface's at normal incidence, and the colour is that of its mirror reflection in daylight. They and ε are means over polarisations. The film is free-standing and has that mean ε, and the sunlight is AM1.5G. The sphere is far smaller than the wavelength, and a value for a range is a mean over photon energy.", "The lowest plasmon is taken as the first energy at which ε₁ rises through zero with an ε₂ under 2, or under 5 if that zero is sharp. The strongest peak of energy loss can lie far higher. Over 8 eV ε₁ often grazes zero, so the plasmon can be many eV wide, and another zero could have counted. Its energy hasn't been tested against measurement."], "structure": {"cell": {"a": 3.183, "c": 12.789}, "sites": [["Ta", "2g", 0, 0, 0.1282], ["Ta", "2g", 0, 0, 0.383], ["W", "1c", 0.5, 0.5, 0], ["W", "2h", 0.5, 0.5, 0.255], ["Mn", "1d", 0.5, 0.5, 0.5]], "relaxed_in": "r²SCAN", "starting_structure": "a calculated one from the Alexandria database"}, "values": {"unscreened_plasma_energy_of_free_electrons_eV": 6.48, "least_unscreened_plasma_energy_over_polarisations_eV": 5.5, "polarisation_of_plasmon_and_onset": "across c", "lowest_plasmon_eV": 23.88, "interband_onset_eV": null, "reflectance_percent": {"450 nm": 52, "550 nm": 51, "633 nm": 54, "650 nm": 55}, "permittivity_at_633_nm": {"ε1": -1.1, "ε2": 19}, "interband_ε2": {"0.5 eV": 50, "0.75 eV": 29, "1 eV": 33, "1.25 eV": 35, "1.5 eV": 24, "2 eV": 18, "3 eV": 18, "5 eV": 21}, "plasmonic_quality_−ε1/ε2_at_633_nm": 0.06, "colour_CIELAB": {"L*": 77, "a*": 1, "b*": 0, "C*": 1}, "sunlight_absorbed_by_an_opaque_piece_percent": 37, "daylight_through_a_10_nm_film_percent": 23, "width_of_hyperbolic_range_eV": 0.0, "absorption_of_a_small_sphere_in_water_um2_per_um3": {"400 to 700 nm": 13, "700 to 1350 nm": 4.7}, "mean_interband_ε2_from_800_to_2500_nm": 32}, "ground_state": {"method": "r²SCAN", "program": "dft", "energy_above_hull_meV_per_atom": 37, "magnetic_order": "none"}, "notes_on_the_results": {"notes": ["The free electrons' plasma energy is 6.48 eV (6.9 across c and 5.5 along c). The plasmon is given for light polarised across c, where the crystal conducts best. That polarisation's ε₁ first rises through zero at 2.03 eV, but with an ε₂ of 20 that is too damped to count as a plasmon. The lowest zero that is sharp, or has little loss, is the plasmon at 23.88 eV.", "Up to 8 eV, the mean ε₂ of the transitions between bands has a local peak of 21 at 5.0 eV. For light polarised across c, the ε₂ of the transitions between bands is already over 1 at 0.3 eV, the lowest energy that is looked at, so no onset is given. A clear window, in which it stays under 1 just above the plasmon, is looked for only where the plasmon lies under 5 eV.", "Between 0.5 and 5 eV, a small sphere of it in water absorbs with its most prominent peak at 4.08 eV, where its cross-section for each volume is 29 μm² per μm³ and ε is 1.6 + 13i for the polarisation that absorbs most. The sphere's plasmon needs ε₁ near −3.5 and a small ε₂.", "From 3.72 eV to 3.89 eV, ε₁ is negative for one polarisation and positive for another, and that is the widest of several such stretches. But to count as hyperbolic it has to be larger in size than ε₂ in both, and no such range is 0.05 eV wide. Within that stretch it comes nearest at 3.80 eV, where ε is −0.19 + 15i across c and 0.51 + 17i along c."]}, "run_times": {"this_property": ["r²SCAN single point with independent-particle optics (8 atoms, 484 k-points, 242-point k-mesh for the optics, 136 bands, k·p interpolation between the k-points): 1.8 min on 4 vCPUs (AMD EPYC)."]}}